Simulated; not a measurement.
{"formula": "Na2Mn(SO4)2·4H2O", "space_group": "P2_1/c", "property": "electric field gradients and quadrupole couplings", "method": {"name": "r²SCAN+U (U = 1.7 eV on Mn)", "program": "dft", "known_error": "In our tests on 74 crystals, none a known magnet or with a U, 83 quadrupole couplings lay typically 10% from the measured ones, but small ones can be far off, and in four salts with nearly degenerate d orbitals Fe's Mössbauer splittings were mostly 1.6 to 3 times too large."}, "notes": ["The gradients are for atoms at rest. Vzz is the tensor's principal value of largest size. A coupling is the size of eQVzz/h, for the isotope's tabulated quadrupole moment Q (Stone, IAEA, INDC(NDS)-0833, 2021). A site's number counts its element's sites in the structure's order.", "The gradients are those of the magnetic state, whose order, uneven filling of the orbitals or slight distortion can give a site a gradient or an asymmetry that the structure's symmetry forbids. Where it makes a site's atoms differ, the largest is given. An NQR line leaves out the hyperfine field of that order, which would split it.", "Our tests had no ²H. Where water or a CH₃, NH₃ or NH₄ group turns, a measured coupling is an average, and can be far smaller.", "The remaining notes are on the crystal's structure and ground state.", "In our tests on oxides of divalent Mn or Ni, the gap in r²SCAN with a U was mostly too narrow, by up to 1.8 eV.", "r²SCAN+U can choose the wrong magnetic order, or give one to a crystal that really has none."], "caution": "Some of these results are doubtful; see the notes after them.", "structure": {"cell": {"a": 5.479, "b": 8.338, "c": 11.187, "beta": 99.38}, "sites": [["Na", "4e", 0.1213, 0.0752, 0.3652], ["Mn", "2a", 0, 0, 0], ["H", "4e", 0.2439, 0.7173, 0.0142], ["H", "4e", 0.2212, 0.6426, 0.3363], ["H", "4e", 0.2375, 0.0448, 0.8112], ["H", "4e", 0.3366, 0.7066, 0.6386], ["S", "4e", 0.3806, 0.2089, 0.6364], ["O", "4e", 0.1261, 0.5421, 0.3281], ["O", "4e", 0.1862, 0.7216, 0.5789], ["O", "4e", 0.2148, 0.0833, 0.5785], ["O", "4e", 0.3259, 0.1353, 0.0743], ["O", "4e", 0.3556, 0.2242, 0.767], ["O", "4e", 0.3559, 0.6682, 0.8691]], "relaxed_in": "r²SCAN+U (U = 1.7 eV on Mn)", "starting_structure": "a measured one from the Crystallography Open Database"}, "values": {"sites": {"Na": {"Vzz_1e21_V_per_m2": -0.67, "asymmetry": 0.39, "Vzz_axis": "towards a neighbouring O", "isotope": "23Na", "quadrupole_coupling_size_MHz": 1.7, "highest_NQR_line_MHz": 0.869}, "Mn": {"Vzz_1e21_V_per_m2": -1.72, "asymmetry": 0.51, "isotope": "55Mn", "quadrupole_coupling_size_MHz": 13.8, "highest_NQR_line_MHz": 3.95}, "H1": {"Vzz_1e21_V_per_m2": 3.53, "asymmetry": 0.13, "isotope": "2H", "quadrupole_coupling_size_MHz": 0.244, "highest_NQR_line_MHz": 0.191}, "H2": {"Vzz_1e21_V_per_m2": 3.3, "asymmetry": 0.11, "isotope": "2H", "quadrupole_coupling_size_MHz": 0.228, "highest_NQR_line_MHz": 0.177}, "H3": {"Vzz_1e21_V_per_m2": 3.22, "asymmetry": 0.1, "isotope": "2H", "quadrupole_coupling_size_MHz": 0.222, "highest_NQR_line_MHz": 0.172}, "H4": {"Vzz_1e21_V_per_m2": 3.48, "asymmetry": 0.11, "isotope": "2H", "quadrupole_coupling_size_MHz": 0.24, "highest_NQR_line_MHz": 0.187}, "S": {"Vzz_1e21_V_per_m2": -1.03, "asymmetry": 0.38, "isotope": "33S", "quadrupole_coupling_size_MHz": 1.73, "highest_NQR_line_MHz": 0.887}, "O1": {"Vzz_1e21_V_per_m2": -11.7, "asymmetry": 0.93, "isotope": "17O", "quadrupole_coupling_size_MHz": 7.24, "highest_NQR_line_MHz": 1.94}, "O2": {"Vzz_1e21_V_per_m2": -13.1, "asymmetry": 0.75, "isotope": "17O", "quadrupole_coupling_size_MHz": 8.13, "highest_NQR_line_MHz": 2.24}, "O3": {"Vzz_1e21_V_per_m2": 13.1, "asymmetry": 0.05, "isotope": "17O", "quadrupole_coupling_size_MHz": 8.13, "highest_NQR_line_MHz": 2.44}, "O4": {"Vzz_1e21_V_per_m2": 13.9, "asymmetry": 0.07, "isotope": "17O", "quadrupole_coupling_size_MHz": 8.59, "highest_NQR_line_MHz": 2.57}, "O5": {"Vzz_1e21_V_per_m2": 13.5, "asymmetry": 0.03, "isotope": "17O", "quadrupole_coupling_size_MHz": 8.36, "highest_NQR_line_MHz": 2.51}, "O6": {"Vzz_1e21_V_per_m2": 13.4, "asymmetry": 0.08, "isotope": "17O", "quadrupole_coupling_size_MHz": 8.32, "highest_NQR_line_MHz": 2.49}}}, "ground_state": {"method": "r²SCAN+U", "program": "dft", "energy_above_hull_meV_per_atom": 0, "magnetic_order": "ferromagnetic", "kind_of_order_is_decided_in_this_method": false}, "notes_on_the_results": {"notes": ["Where the asymmetry is near 1, Vzz's sign and axis say little.", "The remaining notes are on the crystal's structure and ground state.", "The magnetic order is undecided, since the lowest states are too close to rank with confidence.", "The gap depends on the order: in r²SCAN+U and on the same k-points, another state, with opposed spins and no net moment, has a gap that is 0.11 eV wider."]}, "run_times": {"this_property": ["r²SCAN+U single point with electric field gradients (50 atoms, 84 k-points, spin-polarised): 56 s on 16 vCPUs (AMD EPYC)."]}}